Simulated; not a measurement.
{"formula": "BaCaCdCl6", "space_group": "P-31c", "property": "Bader charges", "method": {"name": "r²SCAN+rVV10, with Bader's analysis of the density", "program": "our DFT code", "known_error": "In our tests on over 100 crystals, our DFT code's and VASP's mean charges of an element differed by 0.01 e in the median, and by about 0.3 e at most, in perchlorates, where our DFT code's match a calculation with all the electrons."}, "notes": ["A Bader charge is not an oxidation state: in a salt it's usually smaller, and in an alloy it also counts how the atoms share the space.", "Our own script averages the atoms' charges, and gives any maximum of the density on a bond between two like atoms of a non-metal or metalloid to those atoms.", "The remaining notes are on the crystal's structure and ground state.", "The gap of a halide in r²SCAN+rVV10 is typically 25 to 35% too narrow, by our tests."], "values": {"mean_charges_e": {"Ba": 1.65, "Ca": 1.6, "Cd": 1.24, "Cl": -0.75}, "mean_basin_volumes_Å3": {"Ba": 28.2, "Ca": 13.0, "Cd": 15.8, "Cl": 34.8}}, "structure": {"cell": {"a": 6.909, "c": 13.088}, "sites": [["Ba", "2b", 0, 0, 0], ["Ca", "2c", "1/3", "2/3", 0.25], ["Cd", "2d", "2/3", "1/3", 0.25], ["Cl", "12i", 0.01, 0.3693, 0.6341]], "relaxed_in": "r²SCAN+rVV10", "starting_structure": "a calculated one from the Alexandria database"}, "ground_state": {"method": "r²SCAN+rVV10", "program": "our DFT code", "energy_above_hull_meV_per_atom": 48, "magnetic_order": "none"}, "run_times": {"this_property": ["Our DFT code, r²SCAN+rVV10 single point with Bader charges (18 atoms, 75 k-points): 26 s on 4 vCPUs (Intel Xeon)."]}}